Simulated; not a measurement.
{"formula": "Ti5Ir4Pt", "space_group": "P4/mmm", "property": "magnetic ground state among collinear orders", "method": {"name": "r²SCAN", "program": "dft", "known_error": "On metals with no moment on V to Ni or in an f shell in our tests, it told rightly whether a magnet has a net moment or is an antiferromagnet in 4 of 7, gave moments to 7 of 18 that have no magnetic order, and made weak magnets' moments several times too large. Its competing phases and elements may have used any of our builds. Put on one zero, their energies agreed within 0.13 meV per atom in nine of ten, but about one magnetic run in fifty ended in another state."}, "notes": ["The moments are spins alone, and a site's is that within a sphere whose radius is about 0.4 of its atom's shortest bond.", "A label such as Ti1 counts that element's sites, in the structure's order.", "The values with spin–orbit coupling rest on a further run, with no atom moved and the spins started along c. All the others leave it out.", "r²SCAN can give a metal moments that are too large, or that the real one lacks, and can choose the wrong order."], "caution": "Some of these results are doubtful; see the notes after them.", "structure": {"cell": {"a": 2.904, "c": 17.797}, "sites": [["Ti", "1a", 0, 0, 0], ["Ti", "2g", 0, 0, 0.1969], ["Ti", "2g", 0, 0, 0.3931], ["Ir", "2h", 0.5, 0.5, 0.1013], ["Ir", "2h", 0.5, 0.5, 0.2928], ["Pt", "1d", 0.5, 0.5, 0.5]], "relaxed_in": "r²SCAN", "starting_structure": "a calculated one from the Alexandria database"}, "values": {"magnetic_order": "antiferromagnetic", "kind_of_order_is_decided_in_this_method": false, "net_moment_μB_per_formula_unit": 0.0, "site_moments_μB": {"Ti1": [0.11, -0.11], "Ti2": [0.04, -0.04], "Ti3": [0.43, -0.43]}, "with_spin_orbit": {"sizes_of_spin_moments_μB": {"Ti": {"from": 0.03, "to": 0.44}}}, "without_it_on_the_same_k_points": {"sizes_of_spin_moments_μB": {"Ti": {"from": 0.03, "to": 0.44}}}, "list_of_orders": [{"order": "the ground state's order (spins opposed in none of the Ti3–Ti3 pairs at 2.91 Å, all at 3.81 Å and none at 13.97 Å)", "energy_meV_per_magnetic_atom": -3.7}, {"order": "spins opposed in none of the Ti3–Ti3 pairs at 2.91 Å, none at 3.81 Å and all at 13.97 Å", "energy_meV_per_magnetic_atom": -2.0}, {"order": "spins opposed in none of the Ti3–Ti3 pairs at 2.91 Å, all at 3.81 Å and all at 13.97 Å", "energy_meV_per_magnetic_atom": -1.9}, {"order": "parallel spins", "energy_meV_per_magnetic_atom": 0}]}, "ground_state": {"method": "r²SCAN", "program": "dft", "energy_above_hull_meV_per_atom": 27}, "notes_on_the_results": {"notes": ["By their coarse meshes of k-points, the list's energies can be several meV off.", "The magnetic order is undecided, since the lowest states are too close to rank with confidence. One of them has a net moment of 1.1 μB per formula unit, and the values are for another. Spins are parallel out to 2.90 Å, and opposed in all of the Ti3–Ti3 pairs at 3.80 Å and in none at 4.11 Å. The spins form (001) layers 3.8 to 14.0 Å apart, two up and two down.", "This is the lowest state found from 14 collinear starts. The list's distances and energies, per magnetic atom, are from rougher runs with fewer k-points, on the structure relaxed from parallel spins. With the two compared states relaxed and with the full k-points, this state lies 2.5 meV per magnetic atom below parallel spins. The list leaves out further states, from +13.2 up. The atoms that count as magnetic here are 2/5 of the Ti."]}}